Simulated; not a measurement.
{"series": "Permittivity and gap: rutile TiO₂ with 1 In for Ti in 8 formula units, made neutral, in the lowest arrangement found, stress-free", "what_changes": "what makes it neutral", "about": "These values are gathered from the members' own records, and the series may have further members that aren't given here. A pair of members is compared in the methods that have both. The methods disagree on it if two put it in opposite orders, each by more than any stated margin, and it's otherwise too close to tell if one is within that margin. Signs are counted likewise. A percentage is null where the mean size is within the margin. Agreement between methods doesn't show that they're right.", "quantities": [{"quantity": "1000 over the mean static permittivity", "methods_and_checks": ["DFT in VASP at 0 K, in small ordered cells, from structures that the learned potential PET-MAD proposed. Each functional has its own relaxations. A ferroelectric cell's permittivity is that of one frozen domain. So a dopant or strain that makes it more polar can lower it here, and yet raise it at room temperature, by bringing the Curie point nearer. No such permittivity has a check against measurements. Of the checks against measurements that bear on such cells, r²SCAN+rVV10 passed 1 and missed 3, as the members' records say. It missed the check of changes with doping and alloying. A doped cell is one arrangement in one shape of cell, either of which can decide the sign of a change. Undoped rutile TiO₂ is much too soft here. Its permittivity in r²SCAN+rVV10 is about 270 along a and 440 along c, against a measured 90 and 167 at room temperature, and 115 and 251 at 4 K (Samara and Peercy). So it probably turns polar too readily with strain or dopants. In PBEsol even the stress-free crystal distorts, by its vibration at (½, ½, ¼), which the real one doesn't."]}, {"quantity": "the permittivity between fields of ±1 MV/cm along the most polarisable axis", "methods_and_checks": ["DFT in VASP at 0 K, in small ordered cells, from structures that the learned potential PET-MAD proposed. Each functional has its own relaxations. Of the checks against measurements that bear on such cells, r²SCAN+rVV10 passed none and missed 1, as the members' records say. A doped cell is one arrangement in one shape of cell, either of which can decide the sign of a change."], "agreement": {"margin": 5.8, "all methods": {"on_each_pair's_order": {"agree": 19, "disagree": 5, "too_close_to_tell": 4}}}}, {"quantity": "the gap, in eV", "methods_and_checks": ["DFT in VASP at 0 K, in small ordered cells, from structures that the learned potential PET-MAD proposed. Each functional has its own relaxations, but for the hybrids and any G₀W₀, which are on the r²SCAN+rVV10 structures. Of the checks against measurements that bear on such cells, HSE06 passed 1 and missed none, as the members' records say. A doped cell is one arrangement in one shape of cell, either of which can decide the sign of a change."], "agreement": {"margin": 0.02, "all methods": {"on_each_pair's_order": {"agree": 21, "disagree": 2, "too_close_to_tell": 5}}}}]}